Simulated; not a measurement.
{"formula": "TlCrMo2O8", "space_group": "Pnma", "property": "effective masses", "method": {"name": "r²SCAN+U without spin–orbit coupling or phonons, as the bare bands' conductivity masses, averaged over each edge's carriers at 300 K", "program": "The DFT code and BoltzTraP2 26.3.1"}, "notes": ["A carrier's mass is the harmonic mean over directions.", "The distance to the next band is the least at one k-point, among the states within 0.1 eV of the edge.", "The moments are held in their order, which a real crystal may have lost at 300 K. Another order, even of nearly the same energy, can halve or double a heavy mass.", "Values are capped at 50 mₑ. A heavier mass is only rough, and the interpolation's noise can make it far too light.", "These masses can depend strongly on the U, and with the same U two codes differed by a quarter in one of our tests. Real carriers in such a crystal may hop as small polarons, which are left out.", "The remaining notes are on the crystal's structure and ground state.", "In our tests on oxides, the gap in r²SCAN with a U missed measured ones by 0.5 eV on average, and was about as often too wide as too narrow.", "r²SCAN+U can choose the wrong magnetic order, or give one to a crystal that really has none."], "caution": "Some of these results are doubtful; see the notes after them.", "structure": {"cell": {"a": 14.824, "b": 5.65, "c": 8.895}, "sites": [["Tl", "4c", 0.1163, 0.25, 0.0686], ["Cr", "4c", 0.3757, 0.25, 0.1776], ["Mo", "4c", 0.2199, 0.25, 0.4909], ["Mo", "4c", 0.4738, 0.25, 0.7967], ["O", "4c", 0.1293, 0.25, 0.3702], ["O", "4c", 0.3184, 0.25, 0.3771], ["O", "4c", 0.3818, 0.25, 0.6763], ["O", "4c", 0.4378, 0.25, 0.9854], ["O", "8d", 0.0407, 0.5032, 0.7483], ["O", "8d", 0.2115, 0.5123, 0.6034]], "relaxed_in": "r²SCAN+U (U = 1 eV on Cr and 2.7 eV on Mo)", "starting_structure": "a calculated one from the Materials Project"}, "values": {"electron_mass_mₑ": 9.2, "electron_masses_by_direction_mₑ": {"along b": 3.3, "along a": "over 50", "along c": "over 50"}, "electron_density_of_states_mass_mₑ": 10, "effective_density_of_conduction_states_at_300_K_per_cm3": 8e+20, "distance_to_the_next_conduction_band_of_its_spin_eV": 0.0, "hole_mass_mₑ": 41, "hole_masses_by_direction_mₑ": {"along a": 20, "along c": "over 50", "along b": "over 50"}, "hole_density_of_states_mass_mₑ": 16, "effective_density_of_valence_states_at_300_K_per_cm3": 1.6e+21, "distance_to_the_next_valence_band_of_its_spin_eV": 0.0}, "ground_state": {"method": "r²SCAN+U", "program": "dft", "energy_above_hull_meV_per_atom": 0, "magnetic_order": "antiferromagnetic"}, "notes_on_the_results": {"notes": ["Electrons: 3.33 mₑ along b, 68 along a and 82 along c, with a harmonic mean of 9.17. Their density-of-states mass, with all bands and valleys, is 10.0 mₑ. At the edge's own wavevector, the next band of its spin lies 0.01 eV higher. Among the states within 0.1 eV of the edge, that vertical distance falls to zero.", "Holes: 20.1 mₑ along a, 55 along c and 210 along b, with a harmonic mean of 41.2. Their density-of-states mass, with all bands and valleys, is 15.7 mₑ. At the edge's own wavevector, the next band of its spin lies 0.02 eV lower. Among the states within 0.1 eV of the edge, that vertical distance falls to zero.", "The magnetic cell is twice as large as the crystal's primitive cell. That folds the bands, so the next band can be the same one, brought from another wavevector."], "on_the_method": {"known_error": "We have no test on magnets or on bands as narrow as its electrons' and holes', whose masses depend strongly on the functional and the U, and whose real carriers often hop as small polarons."}}, "run_times": {"this_property": ["r²SCAN+U single point with band energies, 9 runs (96 atoms, 32 k-points, spin-polarised): from 85 s (bands at 2 k-points) to 10 min (bands at 108 k-points) on 16 vCPUs (AMD EPYC), summing to 64 min.", "BoltzTraP2, band interpolation and Boltzmann transport (96 atoms, 52 bands, 98 irreducible k-points): 7 s on 4 vCPUs (AMD EPYC).", "Together these used 17 vCPU-hours."]}}